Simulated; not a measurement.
{"formula": "CsDyCdSe3", "space_group": "Cmcm", "property": "an insulator's quasiparticle gap, as photoemission measures it", "method": {"name": "a repeat of G₀W₀, starting from the crystal as relaxed in r²SCAN+rVV10", "program": "Our DFT code for the ground state", "settings": {"start": "r²SCAN"}, "as_run": ["VASP couldn't repeat G₀W₀ from r²SCAN. VASP has no PAW file for GW of Dy."], "the_first_calculation_in_general": "One step of many-body perturbation theory corrects a starting functional's band edges for screened exchange and correlation. Excitons, phonons and spin–orbit coupling, which usually lower absorption edges, are left out. Started from r²SCAN it averaged 0.1 eV above 24 simple solids' measured gaps, and started from HSE06 0.3, scattering by 0.2. From r²SCAN, shallow filled d levels left gaps too narrow, by 1.4 eV in CuCl and 0.5 in ZnO, probably partly because our basis is incomplete. Our DFT code calculates the quasiparticle levels. Our own scripts extrapolate them in plane waves and k-points, interpolate the corrections onto the crystal's denser bands, and for heavy atoms may estimate spin–orbit coupling from its effect in r²SCAN.", "caveats": ["Our PAW files hold the 4f electrons of Dy in the core, as those of a trivalent ion, so its 4f moments and levels are left out unless a method treats that shell by name."]}, "values": {}, "structure": {"cell": {"a": 4.239, "b": 15.825, "c": 11.058}, "sites": [["Cs", "4c", 0, 0.257, 0.25], ["Dy", "4a", 0, 0, 0], ["Cd", "4c", 0, 0.543, 0.25], ["Se", "4c", 0, 0.9407, 0.25], ["Se", "8f", 0, 0.3792, 0.5439]], "relaxed_in": "r²SCAN+rVV10", "starting_structure": "a measured one from the Crystallography Open Database"}, "notes_on_the_results": {"notes": ["VASP couldn't repeat G₀W₀ from r²SCAN. VASP has no PAW file for GW of Dy."]}}